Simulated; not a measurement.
{"formula": "Cs2HgCoCl6", "space_group": "Fm-3m", "property": "effective masses", "method": {"name": "r²SCAN+U+rVV10 without spin–orbit coupling or phonons, as the bare bands' conductivity masses, averaged over each edge's carriers at 300 K", "program": "The DFT code and BoltzTraP2 26.3.1", "known_error": "We have no test on magnets, whose masses depend strongly on the functional and the U."}, "notes": ["The distance to the next band is the least at one k-point, among the states within 0.1 eV of the edge.", "The masses are averaged over magnetic domains.", "Spin–orbit coupling on its heavy atoms can change the masses markedly.", "The moments are held in their order, which a real crystal may have lost at 300 K. Another order, even of nearly the same energy, can halve or double a heavy mass.", "These masses can depend strongly on the U, and with the same U two codes differed by a quarter in one of our tests. Real carriers in such a crystal may hop as small polarons, which are left out.", "The remaining notes are on the crystal's structure and ground state.", "In our tests on five chlorides and bromides, the gap in r²SCAN with a U was up to 1.5 eV too narrow.", "r²SCAN+U+rVV10 can choose the wrong magnetic order, or give one to a crystal that really has none."], "caution": "The crystal's structure or ground state is in some doubt; see the notes after the results.", "values": {"electron_mass_mₑ": 0.28, "electron_density_of_states_mass_mₑ": 0.27, "effective_density_of_conduction_states_at_300_K_per_cm3": 3.5e+18, "distance_to_the_next_conduction_band_of_its_spin_eV": 1.16, "hole_mass_mₑ": 0.62, "hole_density_of_states_mass_mₑ": 1.4, "effective_density_of_valence_states_at_300_K_per_cm3": 4.3e+19, "distance_to_the_next_valence_band_of_its_spin_eV": 0.44}, "structure": {"cell": {"a": 10.234}, "sites": [["Cs", "8c", 0.25, 0.25, 0.25], ["Hg", "4a", 0, 0, 0], ["Co", "4b", 0.5, 0.5, 0.5], ["Cl", "24e", 0.2601, 0, 0]], "relaxed_in": "r²SCAN+U+rVV10 (U = 2.3 eV on Co)", "starting_structure": "a calculated one from the Open Quantum Materials Database"}, "ground_state": {"method": "r²SCAN+U+rVV10", "program": "dft", "energy_above_hull_meV_per_atom": 19, "magnetic_order": "antiferromagnetic", "kind_of_order_is_decided_in_this_method": false}, "notes_on_the_results": {"notes": ["The magnetic cell is twice as large as the crystal's primitive cell. That folds the bands, so the next band can be the same one, brought from another wavevector.", "The remaining notes are on the crystal's structure and ground state.", "The magnetic order is undecided, since the states that were compared may fill their orbitals differently."]}, "run_times": {"this_property": ["r²SCAN+U+rVV10 single point with band energies, 7 runs (20 atoms, 108 k-points, spin-polarised): from 15 s (bands at 1 k-point) to 3.3 min (bands at 320 k-points) on 16 vCPUs, summing to 11 min.", "BoltzTraP2, band interpolation and Boltzmann transport (20 atoms, 4 bands, 676 irreducible k-points): 10 s on 4 vCPUs (Intel Xeon).", "Together these used 3.0 vCPU-hours."]}}